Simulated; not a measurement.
{"formula": "Ag5PSe4Cl2", "space_group": "Amm2", "property": "effective masses", "method": {"name": "r²SCAN without spin–orbit coupling or phonons, as the bare bands' conductivity masses, averaged over each edge's carriers at 300 K", "program": "The DFT code and BoltzTraP2 26.3.1", "known_error": "In our tests against HSE06 with spin–orbit coupling, r²SCAN's mean masses were 8% off for the electrons of 12 semiconductors and 13% off for the holes of nine, which were mostly too light."}, "notes": ["A carrier's mass is the harmonic mean over directions.", "The distance to the next band is the least at one k-point, among the states within 0.1 eV of the edge.", "Coordinates of k are in the reciprocal axes of the conventional cell.", "The remaining notes are on the crystal's structure and ground state.", "r²SCAN puts Cu's and Ag's filled d levels too high, so such a compound's gap is typically 0.6 to 1.1 eV too narrow, and can close."], "structure": {"cell": {"a": 7.696, "b": 11.713, "c": 6.28}, "sites": [["Ag", "2a", 0, 0, 0], ["Ag", "8f", 0.2696, 0.2001, 0.4756], ["P", "2b", 0.5, 0, 0.0769], ["Se", "4c", 0.2603, 0, 0.276], ["Se", "4e", 0.5, 0.1508, 0.8556], ["Cl", "4d", 0, 0.1704, 0.7248]], "relaxed_in": "r²SCAN", "starting_structure": "a calculated one, made by putting other elements into a structure from the Materials Project or the Crystallography Open Database and relaxing it with the learned potential PET-OMat"}, "values": {"electron_mass_mₑ": 0.22, "electron_masses_by_direction_mₑ": {"along b": 0.17, "along a": 0.25, "along c": 0.26}, "electron_density_of_states_mass_mₑ": 0.21, "effective_density_of_conduction_states_at_300_K_per_cm3": 2.5e+18, "conduction_bottom_at": "Γ", "distance_to_the_next_conduction_band_eV": 1.27, "hole_mass_mₑ": 1.1, "hole_masses_by_direction_mₑ": {"along b": 0.63, "along c": 0.94, "along a": 6.2}, "hole_density_of_states_mass_mₑ": 2.6, "effective_density_of_valence_states_at_300_K_per_cm3": 1.1e+20, "valence_top_at": "near k = (0.5, 1, 0.33)", "distance_to_the_next_valence_band_eV": 0.09}, "ground_state": {"method": "r²SCAN", "program": "dft", "energy_above_hull_meV_per_atom": 0, "magnetic_order": "none"}, "run_times": {"this_property": ["r²SCAN single point with band energies, 2 runs (12 atoms, 36 k-points): 19 s (bands at 1 k-point) and 33 s (bands at 51 k-points) on 4 vCPUs (Intel Xeon).", "r²SCAN single point with band energies, 5 runs (12 atoms, 36 k-points): from 11 s (bands at 69 k-points) to 28 s (bands at 320 k-points) on 16 vCPUs (AMD EPYC), summing to 1.7 min.", "BoltzTraP2, band interpolation and Boltzmann transport (12 atoms, 4 bands, 611 irreducible k-points): 20 s on 4 vCPUs (AMD EPYC).", "Together these used 32 vCPU-minutes."]}}